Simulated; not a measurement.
{"formula": "BaMg2Sb2", "space_group": "P-3m1", "property": "refractive index and optical absorption", "method": {"name": "r²SCAN+rVV10 by independent particles, moved to HSE06's gap, without excitons, local fields, phonons or spin–orbit coupling", "program": "dft", "known_error": "In our tests on 54 crystals with direct gaps over 1.2 eV, it missed the refractive index measured below the gap by 3% on average, while Abbe numbers were about a quarter too high, and absorption near the edge was often only half the measured."}, "notes": ["The onsets share the error of HSE06's gap. In our tests on 150 semiconductors to which it gave 1 to 4 eV, HSE06 missed the measured gap by 0.3 eV on average, and was up to about 1 eV too narrow in ionic ones.", "Coordinates of k are in the reciprocal axes of the conventional cell.", "The remaining notes are on the crystal's structure and ground state.", "Without spin–orbit coupling, a narrow gap in r²SCAN+rVV10 of a compound of Sb, Te, Hg or Tl can be too wide as well as too narrow.", "With spin–orbit coupling a gap in r²SCAN+rVV10 is usually too narrow, so it needn't be nearer the real one than the gap without."], "caution": "Some of these results are doubtful; see the notes after them.", "values": {"refractive_index_at_long_wavelengths": 2.97, "electronic_permittivity": 8.83, "refractive_index_at_589_nm": 3.85, "refractive_index_at_589_nm_by_polarisation": {"across c": 3.84, "along c": 3.86}, "birefringence_at_long_wavelengths": 0.046, "birefringence_at_589_nm": 0.019, "abbe_number": null, "onset_of_direct_absorption_at_1_per_μm_eV": 2.15, "onset_above_band_gap_eV": 0.79, "onset_of_direct_absorption_at_10_per_μm_eV": 2.23, "direct_absorption_at_589_nm_per_μm": 0, "efficiency_of_an_ideal_solar_cell_0.5_μm_thick_by_direct_absorption_percent": 11.0}, "structure": {"cell": {"a": 4.773, "c": 8.144}, "sites": [["Ba", "1a", 0, 0, 0], ["Mg", "2d", "1/3", "2/3", 0.3764], ["Sb", "2d", "1/3", "2/3", 0.7315]], "relaxed_in": "r²SCAN+rVV10", "starting_structure": "a measured one from the Crystallography Open Database"}, "ground_state": {"method": "r²SCAN+rVV10", "program": "dft", "energy_above_hull_meV_per_atom": 0, "magnetic_order": "none"}, "notes_on_the_results": {"notes": ["Every transition is moved up by 0.22 eV, which makes the least direct gap 2.15 eV, as in HSE06. The band gap in HSE06 is 1.36 eV, and without phonons nothing is absorbed between the two.", "The transition across r²SCAN+rVV10's least direct gap, at a point near k = (0.5, 0, 0.4), is allowed: its Kane energy 2|p|²/m is 1.3 eV, as a mean over polarisations (2.0 across c and 0.00 along c). Another strong transition lies only 0.11 eV higher, and isn't counted.", "The polarisations' onsets lie close together: their spread, from where one reaches 1 per μm to where all do, is 0.04 eV.", "Up to 9 eV, the mean ε₂, smoothed, has peaks of 13 at 3.2 eV and 16 at 4.7 eV.", "The mean index rises by 0.3674 from 656 to 486 nm, for an Abbe number of 7.8, which doesn't count, since the crystal absorbs at or near those wavelengths.", "Sunlight (AM1.5G) offers 34.3 mA/cm² above the band gap of 1.36 eV, of which a film 500 nm thick on a mirror, with no reflection at its front, absorbs 11.5. With only the radiative loss of a perfect absorber with that gap, a film's efficiency would be 11.0%. That counts only direct absorption. With so indirect a gap a real film also absorbs with a phonon's help, as silicon does, and could be far more efficient.", "Spin–orbit coupling, which is left out, narrows the least direct gap by 0.23 eV, and may move the onsets by as much. The absorption at 589 nm could then be much stronger.", "The remaining notes are on the crystal's structure and ground state.", "Learned potentials relaxed some other structures of this formula and put them higher, and DFT didn't calculate them, so one may still be lower."]}, "run_times": {"this_property": ["HSE06 single point with band energies (5 atoms, 144 k-points, bands at 2 k-points): 38 s on 16 vCPUs (AMD EPYC).", "r²SCAN+rVV10 single point with independent-particle optics, 2 runs (5 atoms, 144 k-points): 17 s (1 k-point for the optics, 16 empty bands) and 4.2 min (34 empty bands) on 4 vCPUs (Intel Xeon).", "Together these used 28 vCPU-minutes."]}}